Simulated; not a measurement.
{"formula": "CaScO(AsO4)", "space_group": "C2/c", "property": "effective masses", "method": {"name": "r²SCAN without spin–orbit coupling or phonons, as the bare bands' conductivity masses, averaged over each edge's carriers at 300 K", "program": "The DFT code and BoltzTraP2 26.3.1", "known_error": "In our tests against HSE06 with spin–orbit coupling, r²SCAN's mean masses were 8% off for the electrons of 12 semiconductors and 13% off for the holes of nine, which were mostly too light."}, "notes": ["A carrier's mass is the harmonic mean over directions.", "The distance to the next band is the least at one k-point, among the states within 0.1 eV of the edge.", "Values are capped at 50 mₑ. A heavier mass is only rough, and the interpolation's noise can make it far too light.", "The remaining notes are on the crystal's structure and ground state.", "The gap in r²SCAN is typically 20 to 30% too narrow, by our tests."], "structure": {"cell": {"a": 6.837, "b": 9.097, "c": 7.242, "beta": 112.54}, "sites": [["Ca", "4e", 0, 0.3233, 0.25], ["Sc", "4a", 0, 0, 0], ["As", "4e", 0, 0.6745, 0.25], ["O", "4e", 0, 0.0846, 0.25], ["O", "8f", 0.1122, 0.2187, 0.6254], ["O", "8f", 0.1711, 0.4393, 0.9204]], "relaxed_in": "r²SCAN", "starting_structure": "a calculated one from the Alexandria database"}, "values": {"electron_mass_mₑ": 0.53, "electron_masses_by_direction_mₑ": {"at 12° from c": 0.61, "across that direction": 0.5}, "electron_density_of_states_mass_mₑ": 0.52, "effective_density_of_conduction_states_at_300_K_per_cm3": 9.4e+18, "conduction_bottom_at": "Γ", "distance_to_the_next_conduction_band_eV": 1.18, "hole_mass_mₑ": 1.5, "hole_masses_by_direction_mₑ": {"along c": 0.5, "along b": 28, "normal to the bc plane": "over 50"}, "hole_density_of_states_mass_mₑ": 5.4, "effective_density_of_valence_states_at_300_K_per_cm3": 3.1e+20, "valence_top_at": "Γ", "distance_to_the_next_valence_band_eV": 0.06}, "ground_state": {"method": "r²SCAN", "program": "dft", "energy_above_hull_meV_per_atom": 24, "magnetic_order": "none"}, "notes_on_the_results": {"notes": ["Holes, whose edge lies at Γ: 0.50 mₑ along c, 28.2 along b and 78 normal to the bc plane, with a harmonic mean of 1.45. Their density-of-states mass, with all bands and valleys, is 5.39 mₑ. At the edge's own wavevector, the next band lies 0.18 eV lower. Among the states within 0.1 eV of the edge, that vertical distance falls to about 0.06 eV."]}, "run_times": {"this_property": ["r²SCAN single point with band energies, 5 runs (16 atoms, 48 k-points): from 10 s (bands at 88 k-points) to 21 s (bands at 320 k-points) on 16 vCPUs (AMD EPYC), summing to 70 s.", "BoltzTraP2, band interpolation and Boltzmann transport (16 atoms, 5 bands, 605 irreducible k-points): 6 s on 4 vCPUs (AMD EPYC).", "Together these used 19 vCPU-minutes."]}}